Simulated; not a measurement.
{"formula": "YSeF", "space_group": "P2_1/m", "property": "relaxed structure and formation energy", "method": {"name": "r²SCAN", "program": "dft", "known_error": "On oxides and halides in our tests, it missed measured formation enthalpies by 0.07 eV per atom and volumes by 1% on average. Its competing phases and elements may have used any of our builds. Put on one zero, their energies agreed within 0.13 meV per atom in nine of ten, but about one magnetic run in fifty ended in another state."}, "notes": ["DFT took every step of the relaxation. No distortion of lower symmetry was looked for, except any that an order of spins or orbitals brings, so the crystal may be unstable against one.", "The hull is built from a list of measured and predicted phases of these elements, in the same method. Most of those were relaxed by a learned potential and then loosely by DFT, which in a few left the potential's cell as it was.", "In our tests the cohesive energies of 22 transition metals missed by 0.4 eV per atom on average, and a compound carries its elements' errors in proportion.", "A label such as Y1 counts that element's sites, in the structure's order.", "The formation energy is relative to hcp Y (ferromagnetic in r²SCAN, unlike the real metal; the moments lower that metal by about 40 meV per Y atom), trigonal Se and F₂ molecules.", "The gap in r²SCAN is typically 20 to 30% too narrow, by our tests."], "caution": "Some of these results are doubtful; see the notes after them.", "values": {"formation_energy_eV_per_atom": -3.203, "energy_above_hull_meV_per_atom": 12, "cohesive_energy_eV_per_atom": 5.71, "band_gap_eV": 2.57, "gap_is_direct": true, "least_direct_gap_eV": 2.57, "density_g_per_cm3": 4.83, "volume_Å3_per_atom": 21.42, "magnetic_order": "none", "dimensions_of_bonding": 3, "is_polar": false, "nearest_neighbours_Å": {"Y–F": 2.27, "Y–Se": 2.81}, "neighbours": {"Y1": "6 F at 2.28 to 2.43 Å and 2 Se at 2.83 and 2.86 Å [YF₆Se₂ hexagonal bipyramid]", "Y2 and Y4": "3 F at 2.27 to 2.33 Å and 4 Se at 2.81 to 2.94 Å [distorted YF₃Se₄ pentagonal bipyramid]", "Y3": "6 Se (1 at 2.84, 2 at 2.85 and 3 at 2.86 Å) [YSe₆ octahedron, angles 86 to 94°]", "Se1, Se3 and Se4": "4 Y at 2.81 to 2.94 Å", "Se2": "4 Y at 2.86 Å", "F1, F3 and F4": "3 Y at 2.27 to 2.43 Å", "F2": "3 Y (2 at 2.28 and 1 at 2.33 Å)"}, "shortest_distances_of_other_pairs_Å": {"Y–Y": 3.91}, "lowest_mixture_of_other_formulas": [{"formula": "Y2Se3", "space_group": "Fddd", "share_of_atoms": 0.556, "formation_energy_eV_per_atom": -2.198, "structure_is_from": "the Materials Project"}, {"formula": "YF3", "space_group": "Pnma", "share_of_atoms": 0.444, "formation_energy_eV_per_atom": -4.486, "structure_is_from": "the Materials Project"}], "energy_above_that_mixture_meV_per_atom": 12}, "measured": ["Measured: volume 21.41 Å³/atom (diffraction)."], "structure": {"cell": {"a": 9.982, "b": 4.086, "c": 13.033, "beta": 104.73}, "sites": [["Y", "2e", 0.0389, 0.25, 0.3799], ["Y", "2e", 0.377, 0.25, 0.8864], ["Y", "2e", 0.5443, 0.25, 0.3726], ["Y", "2e", 0.8831, 0.25, 0.8609], ["Se", "2e", 0.1602, 0.25, 0.9885], ["Se", "2e", 0.3289, 0.25, 0.4819], ["Se", "2e", 0.5868, 0.25, 0.7708], ["Se", "2e", 0.7579, 0.25, 0.2642], ["F", "2e", 0.0859, 0.25, 0.2062], ["F", "2e", 0.5503, 0.25, 0.0444], ["F", "2e", 0.9128, 0.25, 0.6935], ["F", "2e", 1.0189, 0.25, 0.5501]], "relaxed_in": "r²SCAN", "before_relaxation": {"source": "a calculated one from the Materials Project", "space_group": "P2_1/m", "cell": {"a": 9.98, "b": 4.094, "c": 13.069, "beta": 105.06}, "sites": [["Y", "2e", 0.0395, 0.25, 0.3792], ["Y", "2e", 0.3765, 0.25, 0.886], ["Y", "2e", 0.5445, 0.25, 0.3731], ["Y", "2e", 0.8817, 0.25, 0.8617], ["Se", "2e", 0.1603, 0.25, 0.9878], ["Se", "2e", 0.3285, 0.25, 0.4814], ["Se", "2e", 0.5853, 0.25, 0.7701], ["Se", "2e", 0.7575, 0.25, 0.2654], ["F", "2e", 0.1002, 0.25, 0.2091], ["F", "2e", 0.5518, 0.25, 0.0438], ["F", "2e", 0.9321, 0.25, 0.7033], ["F", "2e", 0.9848, 0.25, 0.5393]]}}, "notes_on_the_results": {"notes": ["Through its 2 Se and 6 F, Y1 shares edges with 6 Y, and corners with 6 Y. Through their 4 Se and 3 F, Y2 and Y4 each share edges with 6 Y, and corners with 6 Y. Through its 6 Se, Y3 shares edges with 6 Y, and corners with 6 Y (Y–Se–Y 120 to 125°).", "Started from a learned potential's guess instead, DFT ends with 6 of the 24 atoms over 0.15 Å from the places that are given, by up to 0.62 Å for F. That is 15 meV higher for all 24 atoms together.", "Another structure of this formula, one from the Materials Project in space group Pnma, lies 1 meV per atom above the crystal, which counts as a tie, and its volume is about 2% larger.", "No moments survive from a start with parallel spins.", "The band gap is direct, at Γ."]}, "run_times": {"relaxation_and_ground_state": ["r²SCAN single point, 2 runs (24 atoms, 18 k-points, spin-polarised): 24 to 26 s each on 4 vCPUs (AMD EPYC).", "r²SCAN single point, 2 runs (24 atoms, 72 k-points): 11 to 13 s each on 16 vCPUs (AMD EPYC).", "r²SCAN relaxation, 3 runs (24 atoms): from 7 s (16 k-points, 2 steps) to 13 s (18 k-points, 7 steps) on 16 vCPUs (AMD EPYC), summing to 31 s.", "r²SCAN single point with band energies (24 atoms, 18 k-points, bands at 72 k-points): 16 s on 16 vCPUs (AMD EPYC).", "r²SCAN single point with band energies (24 atoms, 18 k-points, bands at 6 k-points): 18 s on 4 vCPUs (AMD EPYC).", "Together these used 23 vCPU-minutes."]}}